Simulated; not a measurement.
{"formula": "YScSbSe", "space_group": "R3m", "property": "magnetic ground state among collinear orders", "method": {"name": "r²SCAN+rVV10", "program": "dft", "known_error": "On metals with no moment on V to Ni or in an f shell in our tests, it told rightly whether a magnet has a net moment or is an antiferromagnet in 4 of 7, gave moments to 7 of 18 that have no magnetic order, and made weak magnets' moments several times too large. Its competing phases and elements may have used any of our builds. Put on one zero, their energies agreed within 0.13 meV per atom in nine of ten, but about one magnetic run in fifty ended in another state."}, "notes": ["The moments are spins alone, and a site's is that within a sphere whose radius is about 0.4 of its atom's shortest bond.", "The values with spin–orbit coupling rest on a further run, with no atom moved and the spins started along c. All the others leave it out.", "The polarisation is averaged over about 0.1 eV."], "caution": "Some of these results are doubtful; see the notes after them.", "values": {"magnetic_order": "ferromagnetic", "kind_of_order_is_decided_in_this_method": false, "net_moment_μB_per_formula_unit": 0.63, "magnetisation_T": 0.074, "site_moments_μB": {"Y": 0.17, "Sc": 0.08}, "spin_polarisation_at_fermi_level_percent": 18, "with_spin_orbit": {"sizes_of_spin_moments_μB": {"Y": 0.18}, "net_spin_moment_μB_per_formula_unit": 0.66}, "without_it_on_the_same_k_points": {"sizes_of_spin_moments_μB": {"Y": 0.18}, "net_spin_moment_μB_per_formula_unit": 0.66}, "list_of_orders": [{"order": "parallel spins", "energy_meV_per_magnetic_atom": 0}, {"order": "no moments", "energy_meV_per_magnetic_atom": 15.6}]}, "structure": {"cell": {"a": 4.025, "c": 21.189}, "sites": [["Y", "3a", 0, 0, 0], ["Sc", "3a", 0, 0, 0.1774], ["Sb", "3a", 0, 0, 0.7614], ["Se", "3a", 0, 0, 0.581]], "relaxed_in": "r²SCAN+rVV10", "starting_structure": "a calculated one from the Alexandria database"}, "ground_state": {"method": "r²SCAN+rVV10", "program": "dft", "energy_above_hull_meV_per_atom": 104}, "notes_on_the_results": {"notes": ["By their coarse meshes of k-points, the list's energies can be several meV off.", "The magnetic order is undecided, since a rougher run with opposed spins, which are slight within the atomic spheres, ended near or below parallel spins and wasn't followed up. The values are for the lowest of the other states. DFT often gives a metal weak moments that the real one lacks, so this one's may not be real.", "No state is clearly lower than this one, of those found from five collinear starts. The list's distances and energies, per Y, are from rougher runs with fewer k-points, on the structure relaxed from parallel spins. With the two compared states relaxed and with the full k-points, the best other state lies 10.0 meV per Y higher. Most of the moment lies outside the spheres of the atoms that count as magnetic, so these energies aren't couplings between those atoms' spins. One rougher run, whose opposed spins are slight within the atomic spheres, ended 1.3 meV per Y below parallel spins, and isn't counted among the other states. So parallel spins may lead by less or not at all."]}}